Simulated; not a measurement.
{"formula": "Sc2Zr8O19", "space_group": "P-4m2", "property": "dielectric response", "method": {"name": "r²SCAN perturbation theory, at 0 K", "program": "dft", "known_error": "In our tests against measurements, in r²SCAN, electronic permittivities over 5, in transition metals' compounds, were typically 16% too high (12 crystals), and static ones over 40 were from 6 to 130% too high, the largest worst (8, mostly measured at room temperature)."}, "notes": ["The indices and the reflectance, at normal incidence, hold well below the gap and above the vibrations, and the polarisability is by Clausius and Mossotti's relation. A single permittivity is a mean over directions, and the single index and the reflectance follow from the mean electronic permittivity. The principal indices are listed lowest first, and the birefringence is their spread.", "Tensors have x along a and y in the plane of a and b, and a Born tensor is that of the atom at its site's listed position, with a row for each direction of the field. An element's sites are numbered in the structure's order.", "The listed frequencies are harmonic, at Γ and transverse, with each degenerate set given once. Stability away from Γ wasn't calculated.", "The static permittivity is for a cell that keeps its shape, so it leaves out any part from a piezoelectric strain.", "The remaining notes are on the crystal's structure and ground state.", "The gap in r²SCAN is typically 20 to 30% too narrow, by our tests."], "values": {"static_permittivity": 46.1, "electronic_permittivity": 5.01, "ionic_permittivity": 41.0, "refractive_index": 2.24, "principal_refractive_indices": [2.175, 2.27, 2.27], "birefringence": 0.095, "reflectance_below_the_gap": 0.146, "electronic_polarisability_Å3_per_formula_unit": 45.0, "static_permittivity_tensor": [[58.4, 0, 0], [0, 58.4, 0], [0, 0, 21.4]], "electronic_permittivity_tensor": [[5.15, 0, 0], [0, 5.15, 0], [0, 0, 4.73]], "born_charges_e": [{"site": "Sc", "mean": 4.01, "tensor": [[3.9, 0, 0], [0, 4.22, 0], [0, 0, 3.92]]}, {"site": "Zr1", "mean": 5.48, "tensor": [[6.16, 0, 0], [0, 5.21, 0], [0, 0, 5.07]]}, {"site": "Zr2", "mean": 5.45, "tensor": [[5.91, 0, 0], [0, 5.49, 0], [0, 0, 4.95]]}, {"site": "Zr3", "mean": 5.44, "tensor": [[5.84, 0, 0], [0, 5.61, 0], [0, 0, 4.88]]}, {"site": "Zr4", "mean": 5.46, "tensor": [[6.03, 0, 0], [0, 5.34, 0], [0, 0, 5.01]]}, {"site": "O1", "mean": -2.69, "tensor": [[-2.78, 0, 0], [0, -2.78, 0], [0, 0, -2.51]]}, {"site": "O2", "mean": -2.76, "tensor": [[-2.88, 0, 0], [0, -2.88, 0], [0, 0, -2.52]]}, {"site": "O3", "mean": -2.62, "tensor": [[-2.34, 0, 0], [0, -2.34, 0], [0, 0, -3.19]]}, {"site": "O4", "mean": -2.7, "tensor": [[-3.13, 0, 0], [0, -2.46, 0], [0, 0, -2.5]]}, {"site": "O5", "mean": -2.71, "tensor": [[-2.24, 0, 0], [0, -3.4, 0], [0, 0, -2.48]]}, {"site": "O6", "mean": -2.72, "tensor": [[-3.56, 0, 0], [0, -2.12, 0], [0, 0, -2.47]]}, {"site": "O7", "mean": -2.69, "tensor": [[-2.09, 0, 0], [0, -3.73, 0], [0, 0, -2.26]]}, {"site": "O8", "mean": -2.76, "tensor": [[-3.22, 0, 0], [0, -2.54, 0], [0, 0, -2.51]]}, {"site": "O9", "mean": -2.75, "tensor": [[-2.29, 0, 0], [0, -3.46, 0], [0, 0, -2.5]]}, {"site": "O10", "mean": -2.74, "tensor": [[-3.61, 0, 0], [0, -2.14, 0], [0, 0, -2.49]]}, {"site": "O11", "mean": -2.74, "tensor": [[-2.07, 0, 0], [0, -3.65, 0], [0, 0, -2.49]]}], "infrared_active_frequencies_cm-1": [34, 36, 43, 57, 84, 92, 105, 123, 126, 133, 135, 135, 143, 181, 186, 208, 247, 273, 278, 301, 311, 333, 342, 380, 409, 434, 453, 454, 487, 512, 520, 522, 565, 567, 600, 608, 629, 641, 646, 659, 670, 680, 701], "permittivity_that_each_adds": [1.64, 1.53, 0.03, 0.38, 0.12, 0.44, 5.12, 8.41, 2.97, 0.01, 0.96, 0.45, 2.27, 3.21, 0.24, 0.04, 3.85, 0.02, 0.04, 4.58, 0.53, 0.69, 0.33, 0.95, 0.98, 0.01, 0.14, 0.27, 0.03, 0.73, 0.0, 0.0, 0.0, 0.0, 0.01, 0.0, 0.0, 0.0, 0.0, 0.0, 0.0, 0.04, 0.0], "other_optical_frequencies_cm-1": [94, 171, 248, 282, 308, 340, 422, 506, 565, 642, 655, 663, 680], "highest_polar_longitudinal_frequency_cm-1": 738}, "structure": {"cell": {"a": 3.597, "c": 25.477}, "sites": [["Sc", "2g", 0, 0.5, 0.4479], ["Zr", "2g", 0, 0.5, 0.05], ["Zr", "2g", 0, 0.5, 0.2519], ["Zr", "2g", 0, 0.5, 0.6458], ["Zr", "2g", 0, 0.5, 0.8495], ["O", "1a", 0, 0, 0], ["O", "1b", 0.5, 0.5, 0], ["O", "1c", 0.5, 0.5, 0.5], ["O", "2e", 0, 0, 0.1048], ["O", "2e", 0, 0, 0.2091], ["O", "2e", 0, 0, 0.313], ["O", "2e", 0, 0, 0.4172], ["O", "2f", 0.5, 0.5, 0.0962], ["O", "2f", 0.5, 0.5, 0.1939], ["O", "2f", 0.5, 0.5, 0.2934], ["O", "2f", 0.5, 0.5, 0.3942]], "relaxed_in": "r²SCAN", "starting_structure": "a calculated one from the Alexandria database"}, "ground_state": {"method": "r²SCAN", "program": "dft", "energy_above_hull_meV_per_atom": 77, "magnetic_order": "none"}, "notes_on_the_results": {"notes": ["Of the 41.0 that the ions add to the mean permittivity, 8.41 comes from the vibration at 123 cm⁻¹ (kinetic energy 51% O and 45% Sc), 5.12 from that at 105 cm⁻¹ (76% O and 20% Zr) and 4.58 from that at 301 cm⁻¹ (70% O and 26% Zr). The lowest vibration that adds 0.1 or more is at 34 cm⁻¹ (53% Zr, 29% O and 18% Sc), and adds 1.64. The polar vibrations' mean frequency, weighted by what each adds and taken over inverse squares, is 96 cm⁻¹.", "The lowest optical vibration's kinetic energy is 53% Zr, 29% O and 18% Sc, and the highest one's 99% O."]}, "run_times": {"this_property": ["r²SCAN DFPT Γ-point phonons, permittivity and Born charges with their ground state (29 atoms, 49 k-points, further k-points of its own for the field's response): 5.7 min on 4 vCPUs (AMD EPYC).", "r²SCAN DFPT Γ-point phonons with their ground state (29 atoms, 98 k-points): 2.2 min on 16 vCPUs (AMD EPYC).", "Together these used 58 vCPU-minutes."]}}